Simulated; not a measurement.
{"formula": "NaTm(SO4)2", "space_group": "P2_1/m", "property": "lattice thermal conductivity", "of": {"temperature_K": 300}, "method": {"name": "the phonons' Boltzmann equation with three-phonon, four-phonon and isotope scattering, and wave-like tunnelling between branches, on forces from r²SCAN", "program": "Our DFT code, phono3py 4.13 and FourPhonon 1.3, with our own scripts for the force constants", "known_error": "In our test of r²SCAN near 300 K on 7 crystals with such strongly damped phonons, it was typically a factor of 1.4 from the measured value, and mostly too low."}, "notes": ["The crystal is taken as perfectly ordered, and any mixing of its elements on one kind of site, as in a solid solution, would usually lower the conductivity, and greatly if their masses differ widely.", "The conductivity is a mean over directions, for the perfect lattice as it is at 0 K, whether or not that survives to this temperature.", "The force constants were fitted to the forces in 70 randomly displaced supercells, with Born charges found by perturbation theory in our DFT code with r²SCAN.", "The strongest bonds set the cubic forces' share, which says little of a loosely held atom.", "The carriers' medians are weighted by the heat that each mode carries, and that of the free path needn't be the product of the other two. These medians follow whichever modes still carry the heat, so more scattering can raise them.", "The carriers' speed along a direction is only its part that way, and the figures that name no direction are of the mean.", "Branches are counted from the lowest at each wavevector.", "The phonons' mesh has 225 wavevectors, and a listed mode's share of the heat is that of all its equivalent wavevectors together. The modes nearest Γ also stand for the longer waves that the mesh misses, so their shares, and those of the lowest frequencies, depend on the mesh. The four-phonon rates are sampled at random, so the lifetime and share of a mode that is scattered mostly that way can be far off.", "Tunnelling between branches is in the conductivity, and is left out of the shares of the heat and of the medians.", "The 4f levels of Tm, which scatter phonons and hold heat in a real crystal, are left out.", "An element's sites are numbered in the order in which the structure lists them.", "Wavevectors q are in the reciprocal axes of the conventional cell.", "Our tests of these vibrations against measurement had no crystal with a partly filled 4f shell in the core.", "The remaining notes are on the crystal's structure and ground state.", "Tm is calculated as trivalent, with its 4f electrons held in the core, so their moment and levels are left out. Its PAW file is pslibrary's, regenerated with an added f projector that was set by agreement with VASP.", "Tm's empty 4f level may really lie below the conduction band, and narrow the gap.", "The gap in r²SCAN is usually too narrow, unless a real 4f level lies inside it."], "caution": "Some of these results are doubtful; see the notes after them.", "values": {"conductivity_W_per_m_K": 1.7, "conductivity_by_axis_W_per_m_K": {"a": 2.1, "b": 2.0, "c": 0.92}, "isotopically_pure_conductivity_W_per_m_K": 1.7, "conductivity_in_100_nm_grains_W_per_m_K": 1.4, "conductivity_by_axis_within_one_100_nm_grain_W_per_m_K": {"a": 1.8, "b": 1.8, "c": 0.74}, "frequency_below_which_heat_is_carried_in_100_nm_grains_cm-1": {"50%": 59, "90%": 263}, "percent_of_heat_by_the_lowest_three_branches_in_100_nm_grains": 60, "lattice_thermal_diffusivity_mm2_per_s": 0.77, "isochoric_heat_capacity_MJ_per_m3_K": 2.2, "heat_carriers": {"median_free_path_nm": 11, "median_speed_km_per_s": 2.2, "median_lifetime_ps": 4.4, "percent_of_heat_capacity_that_carries_half_the_heat": 1.1}, "heat_carriers_along_the_best_direction": {"median_speed_km_per_s": 1.8, "median_lifetime_ps": 5.5, "percent_of_heat_capacity_that_carries_half_the_heat": 0.6}, "heat_carriers_along_the_worst_direction": {"median_speed_km_per_s": 1.3, "median_lifetime_ps": 14, "percent_of_heat_capacity_that_carries_half_the_heat": 0.17}, "frequency_below_which_heat_is_carried_cm-1": {"50%": 49, "90%": 225}, "percent_of_heat_by_frequency_cm-1": {"0 to 50": 51, "50 to 100": 29, "100 to 150": 6, "150 to 200": 3, "200 to 250": 2, "250 to 300": 3, "300 to 350": 1, "350 to 400": 0, "400 to 450": 2, "over 450": 3}, "percent_of_heat_by_branch": {"1": 34, "2": 20, "3": 12, "4": 8, "5": 3, "6": 2, "7 to 72": 21}, "modes_that_carry_the_most_heat": [{"branch": 1, "at": "q = (0, 0, 1/5)", "equivalent_wavevectors": 2, "frequency_cm-1": 14, "speed_km_per_s": 2.3, "lifetime_ps": 70, "percent_of_heat": 4.7}, {"branch": 2, "at": "q = (0, 1/5, 0)", "equivalent_wavevectors": 2, "frequency_cm-1": 29, "speed_km_per_s": 3.1, "lifetime_ps": 20, "percent_of_heat": 3.7}, {"branch": 1, "at": "q = (1/9, 0, 0)", "equivalent_wavevectors": 2, "frequency_cm-1": 18, "speed_km_per_s": 2.5, "lifetime_ps": 36, "percent_of_heat": 3.4}, {"branch": 1, "at": "q = (0, 1/5, 0)", "equivalent_wavevectors": 2, "frequency_cm-1": 14, "speed_km_per_s": 1.4, "lifetime_ps": 59, "percent_of_heat": 2.5}, {"branch": 1, "at": "q = (1/9, 0, −1/5)", "equivalent_wavevectors": 2, "frequency_cm-1": 13, "speed_km_per_s": 1.6, "lifetime_ps": 64, "percent_of_heat": 2.2}, {"branch": 1, "at": "q = (0, 1/5, 1/5)", "equivalent_wavevectors": 4, "frequency_cm-1": 22, "speed_km_per_s": 1.9, "lifetime_ps": 19, "percent_of_heat": 2.1}, {"branch": 3, "at": "q = (1/9, 0, 0)", "equivalent_wavevectors": 2, "frequency_cm-1": 37, "speed_km_per_s": 4.4, "lifetime_ps": 7.0, "percent_of_heat": 2.0}, {"branch": 1, "at": "q = (1/9, 1/5, 0)", "equivalent_wavevectors": 4, "frequency_cm-1": 30, "speed_km_per_s": 2.7, "lifetime_ps": 8.0, "percent_of_heat": 1.8}], "heat_capacity_weighted_anharmonic_linewidth_percent_of_frequency": 4.2, "cubic_forces_at_classical_thermal_displacements_percent_of_harmonic": 12, "four_phonon_percent_of_heat_carrying_phonons_scattering": 19, "tunnelling_percent_of_conductivity": 18}, "structure": {"cell": {"a": 4.629, "b": 6.806, "c": 9.547, "beta": 97.4}, "sites": [["Na", "2e", 0.1234, 0.25, 0.3499], ["Tm", "2e", 0.1455, 0.25, 0.8215], ["S", "2e", 0.6367, 0.25, 0.0719], ["S", "2e", 0.6604, 0.25, 0.5938], ["O", "2e", 0.3153, 0.25, 0.0606], ["O", "2e", 0.3544, 0.25, 0.625], ["O", "2e", 0.6632, 0.25, 0.4423], ["O", "2e", 0.7056, 0.25, 0.9228], ["O", "4f", 0.1823, 0.5787, 0.3349], ["O", "4f", 0.24, 0.5749, 0.8527]], "relaxed_in": "r²SCAN", "starting_structure": "a calculated one from the Materials Project"}, "ground_state": {"method": "r²SCAN", "program": "our DFT code", "energy_above_hull_meV_per_atom": 0, "magnetic_order_without_4f_moments": "none"}, "notes_on_the_results": {"notes": ["The conductivity would be 23% higher without four-phonon scattering, and unchanged in the relaxation-time approximation.", "Our own correction for the longest sound waves, which phono3py's mesh samples poorly, gives 13% of the conductivity.", "The grains' walls are taken to scatter every phonon. The conductivity in grains includes 0.30 W/(m K) of tunnelling, which was calculated again with the walls' scattering added to the modes' widths. The values by axis within one grain include tunnelling.", "Tunnelling isn't calculated again for the mean values without four-phonon scattering and with one isotope of each element, but is held at 0.30 W/(m K).", "By the fitted force constants, the lowest optical mode at Γ is 53 cm⁻¹, with 46% of its kinetic energy on Tm, 30% on O (12% on O5) and 15% on S (10% on S2); and the lowest mode of the waves that double the cell, at q = (0, 0, 1/2), is 27 cm⁻¹, moving the atoms mostly along b, with 55% of its kinetic energy on Tm, 29% on O (11% on O6) and 13% on S (11% on S1). Under 40 cm⁻¹ the fit can be off by tens of cm⁻¹, and can hide a weak instability. A mode can be low because its atoms are heavy, so these shares needn't show which atom is held most loosely.", "At 300 K its phonons are strongly damped. Heat then also shifts their frequencies, which is left out, and can change the value by a third or more.", "A separate calculation of its harmonic spectrum, by frozen waves, found no imaginary mode at its own wavevectors.", "The remaining notes are on the crystal's structure and ground state.", "An estimate puts this formula's other structure higher. It rests on a stored DFT result in VASP's r²SCAN, shifted by a fit to the scale of our DFT code's r²SCAN. Only the shift depends on a structure that a learned potential relaxed."]}, "run_times": {"this_property": ["Drawing of randomly displaced supercells: 3 s on 4 vCPUs (AMD EPYC).", "Our DFT code, r²SCAN single point, 70 runs: from 6 s (120 atoms, 2 k-points) to 22 s (120 atoms, 6 k-points) on 16 vCPUs (AMD EPYC), summing to 16 min.", "Our DFT code, r²SCAN single point, 4 runs (72 atoms, 3 k-points): 16 to 18 s each on 4 vCPUs (AMD EPYC), summing to 67 s.", "Our DFT code, r²SCAN DFPT permittivity and Born charges with their ground state (24 atoms, 30 k-points): 82 s on 16 vCPUs (AMD EPYC).", "phono3py and FourPhonon, phonon Boltzmann transport with three-phonon scattering and randomly sampled four-phonon processes, after a fit of force constants to given forces (24 atoms, 225 three-phonon q-points): 8.1 min on 16 vCPUs (AMD EPYC).", "Together these used 6.8 vCPU-hours."]}}